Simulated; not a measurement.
{"formula": "GeSe", "space_group": "Pnma", "property": "a dopant's or impurity's charge states, levels and formation energy", "of": {"defect": "interstitial Cl"}, "series": ["Guests between the atoms in GeSe (Pnma)", "Cl between the atoms in different crystals"], "results": {"r²SCAN+rVV10": {"method": {"name": "r²SCAN+rVV10 supercell at one k-point, searched from several starting structures in PBEsol, corrected for its size, and set against HSE06's band edges", "program": "VASP 6.6.1 for the supercells and the alignment of the band edges, and our DFT code for the host's permittivities, gap in HSE06 and competing phases, with our own scripts for the search, the relaxations and the size correction", "known_error": "As it's run here, against 10 measured levels of interstitials (all in Si or Ge), this method was 0.08 eV off on average, or 7% of the gap (18% at worst), where guessing mid-gap is 27% off. Any that it didn't find in the gap (2) count as at its edge. That passed our mark. The tests of the method as it's run here weren't blind: the calculation, and our rules for which values count, were refined after results on those cases had been seen, though nothing was fitted to them. Formation energies were checked only for 8 interstitial 3d metals in Si, and were 0.43 eV (16%) from measured ones on average, and mostly too low.", "formation_energies": "They are VASP's, and aren't shifted to our DFT code's, since no repeat in that code gave one. Only one of the host's elements is set by our DFT code's formation energy of the host. VASP's PAW files here are lighter, and on 247 binary compounds such files' formation energies differed from our DFT code's by 2% on average, but by up to 0.6 eV an ion in oxides."}, "values": {"stable_charges": null, "transition_levels": null, "formation_energy_with_fermi_level_at_valence_band_top_eV": null, "formation_energy_with_fermi_level_in_mid_gap_eV": null}}, "HSE06": {"method": {"name": "HSE06 supercell at one k-point, with the atoms relaxed from where r²SCAN+rVV10 left them after a search in PBEsol, and corrected for its size", "program": "Our DFT code, after the semilocal runs in VASP 6.6.1, with our own scripts for the search, the relaxations and the size correction", "known_error": "As it's run here, against 9 measured levels of interstitials (all in Si or Ge), this method was 0.13 eV off on average, or 12% of the gap (28% at worst), where guessing mid-gap is 26% off. Any that it didn't find in the gap (2) count as at its edge. That missed our pass mark, since it lacked over a fifth of the levels. It gave no value for 1 more. The tests of the method as it's run here weren't blind: the calculation, and our rules for which values count, were refined after results on those cases had been seen, though nothing was fitted to them."}, "values": {"stable_charges": null, "transition_levels": null}}, "DD-RSH-CAM": {"method": {"name": "DD-RSH-CAM supercell at one k-point, with the atoms relaxed from where r²SCAN+rVV10 left them after a search in PBEsol, and corrected for its size", "program": "Our DFT code, after the semilocal runs in VASP 6.6.1, with our own scripts for the search, the relaxations and the size correction", "known_error": "As it's run here, against 9 measured levels of interstitials (all in Si or Ge), this method was 0.23 eV off on average, or 20% of the gap (54% at worst), and mostly too high, where guessing mid-gap is 26% off. Any that it didn't find in the gap (2) count as at its edge. That missed our pass mark, since it lacked over a fifth of the levels. It gave no value for 1 more. The tests of the method as it's run here weren't blind: the calculation, and our rules for which values count, were refined after results on those cases had been seen, though nothing was fitted to them."}, "values": {"stable_charges": null, "transition_levels": null}}}, "explaining_quantities": {"about": "These are for the first supercell, and the charges that came out stable, except those whose energy is only an estimate. Each functional relaxes from the last one's structure, and stops once it's predicted to gain under 8 meV more (16 in r²SCAN, after its first step), so distances may be a few hundredths of an Å off its own minimum, or still the last one's. One k-point can split bonds that should be equal, by as much as 6% for a soft centre in a narrow gap, and so a splitting of that size doesn't show a real distortion. A guest's move off its site may be false too. Orbitals are Kohn–Sham ones at the supercell's one k-point, which misses the band edges, and count from that functional's own valence-band top with no correction for the cell's charge, so they aren't transition levels. The nearest atoms needn't all be bonded.", "host_band_edges_on_r²SCAN+rVV10's_structure_with_the_mean_potentials_aligned": {"r²SCAN+rVV10": {"valence_band_top_eV": 0.0, "conduction_band_bottom_eV": 1.02}, "HSE06": {"valence_band_top_eV": -0.15, "conduction_band_bottom_eV": 1.21}}, "r²SCAN+rVV10": {"moments_and_shares": "within VASP's atomic spheres", "by_charge": {"+3": {"is_settled": false, "nearest_atoms_Å": {"Ge": [2.56, 2.98], "Se": [2.96]}, "largest_move_of_a_host_atom_Å": 2.24, "the_cell's_moment_μB": 0, "highest_filled_orbital": {"eV": -0.22, "percent_on_the_guest": 1}, "lowest_empty_orbital": {"eV": 0.93, "percent_on_the_guest": 2}}, "+1": {"is_settled": false, "nearest_atoms_Å": {"Ge": [2.52], "Se": [3.09, 3.25]}, "largest_move_of_a_host_atom_Å": 2.64, "the_cell's_moment_μB": 0, "highest_filled_orbital": {"eV": -0.1, "percent_on_the_guest": 1}, "lowest_empty_orbital": {"eV": 1.31, "percent_on_the_guest": 1}}}}, "HSE06": {"moments_and_shares": "Hirshfeld's and Voronoi's, in our DFT code", "by_charge": {"+3": {"is_settled": false, "nearest_atoms_Å": {"Ge": [2.56, 3.01], "Se": [2.97]}, "largest_move_of_a_host_atom_Å": 2.25, "the_cell's_moment_μB": 0, "highest_filled_orbital": {"eV": -0.23, "percent_on_the_guest": 1}, "lowest_empty_orbital": {"eV": 1.36, "percent_on_the_guest": 1}}, "+1": {"is_settled": false, "nearest_atoms_Å": {"Ge": [2.53], "Se": [3.1, 3.23]}, "largest_move_of_a_host_atom_Å": 2.62, "the_cell's_moment_μB": 0, "highest_filled_orbital": {"eV": -0.14, "percent_on_the_guest": 1}, "lowest_empty_orbital": {"eV": 1.67, "percent_on_the_guest": 0}}, "0": {"is_settled": false, "nearest_atoms_Å": {"Ge": [2.54], "Se": [3.05, 3.23]}, "largest_move_of_a_host_atom_Å": 2.6, "the_cell's_moment_μB": 1, "moment_on_the_guest_μB": 0.0, "highest_filled_orbital": {"eV": 0.63, "percent_on_the_guest": 0}, "lowest_empty_orbital": {"eV": 1.3, "percent_on_the_guest": 0}}}}, "DD-RSH-CAM": {"moments_and_shares": "Hirshfeld's and Voronoi's, in our DFT code", "by_charge": {"+3": {"is_settled": false, "nearest_atoms_Å": {"Ge": [2.56, 3.01], "Se": [2.96]}, "largest_move_of_a_host_atom_Å": 2.23, "the_cell's_moment_μB": 0, "highest_filled_orbital": {"eV": -0.21, "percent_on_the_guest": 1}, "lowest_empty_orbital": {"eV": 1.34, "percent_on_the_guest": 1}}, "+1": {"is_settled": false, "nearest_atoms_Å": {"Ge": [2.52], "Se": [3.09, 3.23]}, "largest_move_of_a_host_atom_Å": 2.6, "the_cell's_moment_μB": 0, "highest_filled_orbital": {"percent_on_the_guest": 1}, "lowest_empty_orbital": {"eV": 1.62, "percent_on_the_guest": 0}}, "0": {"is_settled": false, "nearest_atoms_Å": {"Ge": [2.55], "Se": [3.04, 3.23]}, "largest_move_of_a_host_atom_Å": 2.6, "the_cell's_moment_μB": 1, "moment_on_the_guest_μB": 0.0, "highest_filled_orbital": {"eV": 0.57, "percent_on_the_guest": 0}, "lowest_empty_orbital": {"eV": 1.24, "percent_on_the_guest": 0}}}}}, "structure": {"host": {"relaxed_in": "r²SCAN+rVV10", "relaxed_by": "our DFT code", "cell": {"a": 10.967, "b": 3.797, "c": 4.549}, "sites": [["Ge", "4c", 0.1245, 0.25, 0.1161], ["Se", "4c", 0.3517, 0.25, 0.9891]], "starting_structure": "a measured one from the Crystallography Open Database"}, "defect_in_r²SCAN+rVV10": {"supercell_vectors_Å": [[0.0, -3.797, -9.098], [0.0, -11.391, 0.0], [-10.967, 0.0, -4.549]], "the_16_nearest_atoms_from_the_guest_by_charge_Å": {"+3, not settled": [["Ge", -0.66, -1.96, -1.38], ["Ge", -0.62, 2.02, -1.44], ["Se", -1.71, 0.91, 2.24], ["Ge", 2.64, 0.03, 1.37], ["Se", 1.85, -1.83, -1.76], ["Se", 1.85, 2.01, -1.82], ["Se", 1.64, -1.8, 2.81], ["Se", -0.5, -3.69, 0.43], ["Se", 1.67, 2.04, 2.77], ["Se", -0.62, 3.77, 0.43], ["Ge", -0.85, -1.77, 3.43], ["Se", -0.54, 0.08, -3.98], ["Ge", 2.09, 0.1, -3.48], ["Ge", -3.54, 0.18, -2.08], ["Se", -3.85, -1.7, 0.73], ["Ge", 1.94, -3.67, 1.1]], "+1, not settled": [["Ge", -0.41, -1.91, -1.51], ["Ge", -0.38, 2.04, -1.44], ["Se", -1.15, 1.77, 2.25], ["Se", 2.14, -1.79, -1.66], ["Ge", 3.04, 0.08, 1.39], ["Se", 2.14, 2.08, -1.7], ["Se", -0.25, -3.65, 0.33], ["Se", 1.96, -1.76, 2.78], ["Ge", -0.53, -1.69, 3.46], ["Ge", -3.2, 0.02, -2.23], ["Se", -0.3, 3.92, 0.3], ["Se", 0.17, 0.14, -3.95], ["Ge", -3.21, 0.04, 2.36], ["Se", -3.53, -1.86, 0.56], ["Se", -3.71, 1.89, 0.63], ["Ge", 2.73, 0.16, -3.25]]}}}, "notes": {"on all the methods": ["Charges from +3 to −1 were calculated, in a supercell of 48 atoms whose images lie 9.9 Å apart. There, at one mean-value k-point, away from Γ, VASP relaxed 21 defect structures with PBEsol, and then, with r²SCAN+rVV10, the best at each charge that the defect held. A relaxation stops, often at its first step in the second functional, once it is predicted to gain under 4 meV more in the first or 8 meV in the second (16 after its first step), and that gain is counted. One that runs out of steps may have up to 50 meV left. The size correction (after Kumagai and Oba) uses a static permittivity of 17 to 22 by axis.", "Only its likeliest places were calculated, so a lower one may have been missed.", "A guest that takes a host atom's site, and leaves that atom between the others, can count as this defect too, but the search often misses such forms. The values aren't compared with those of the two as separate defects, which may cost less.", "At a charge of +3 it has pushed one Se so far that it may have taken that atom's site, and left that atom as the interstitial. The two may then cost less apart.", "Only the nearest neighbours are listed, so longer bonds may be left out.", "Every value leaves out spin–orbit coupling, which in r²SCAN+rVV10 narrows the host's gap by 0.02 eV (2%).", "The host was relaxed with its symmetry kept. On a coarser k-mesh that both codes took, VASP's gap with the supercell's PAW files differs from our DFT code's in HSE06 by −0.004 eV (−0.3%), and in DD-RSH-CAM by +0.037 eV (+2.8%).", "DD-RSH-CAM's share of exact exchange comes from the electronic permittivity in r²SCAN, and wasn't made self-consistent. Fitted to the screening in the random-phase approximation on r²SCAN's bands, its inverse range is 1.23 Å⁻¹.", "The search can miss a lower structure. In the quickest 59 settled defects of a random sample, twelve further random starting structures at each charge that they held lowered the least energy at some Fermi level by over 0.1 eV in 8, in r²SCAN's first supercell, and by up to 1.3 eV (26% of that gap). This record's search had no such random structures.", "These energies are the first supercell's alone, at one k-point. ", "To scale any error here, 0.1 eV is 7.4% of this crystal's gap in HSE06. The tests and other runs of ours that the methods' notes cite mostly used earlier builds of the programs."], "on r²SCAN+rVV10": ["The band edges are HSE06's, by our DFT code, 1.4 eV apart, with the top placed by VASP. Aligned by the mean electrostatic potential, HSE06's valence-band top lies 0.15 eV below r²SCAN+rVV10's, and its conduction-band bottom 0.19 eV above r²SCAN+rVV10's, whose gap is 1.02 eV with the supercell's settings. Unless it is said below, a deep level stays put while those edges move, so its depth changes by that edge's shift.", "The defect's levels aren't settled, since at a charge of +1 and −1 a rearrangement reached the far half of the cell. Started from the same rearrangement, the perfect supercell gains nothing that matters in PBEsol, so the rearrangement is the defect's own, and reaches too far for this cell.", "The study goes on without counting those runs of the defect, so none of the numbers below is settled. That leaves no calculated state at a charge of −1, though one there may be stable. It may lie far lower, so any formation energy below may be far too high, and any charge beyond those that were calculated is a guess. As the Fermi level rises through the gap, the defect's charge goes from +3 to +1, then 0. (+3/+1) lies 0.13 eV above the valence-band top and 1.23 eV below the conduction-band bottom. It takes more than one electron at once (negative U), and there the charge +2 lies 0.21 eV higher. (+1/0) is shallow: no deeper state of its electron was found, and a hydrogen-like model with a calculated band mass of 0.26 free-electron masses binds it by roughly 0.01 eV.", "These energies put the crystal 12 meV per atom above its competing phases of other formulas, which is within the functional's error, so it is taken as level with them, which narrows the chemical potentials' range or fixes them.", "At a charge of +3, +1 and −1 at least one starting structure didn't settle, or moved atoms too far out for this cell, and is left out. That near the valence-band top, and at so high a charge, (+3/+1) may not lie in the gap at all, given the error of the correction for the cell's size. The search stops at a charge of +3, though the defect may have more electrons to lose. So a level may be missing, and the formation energy too high where the Fermi level is low.", "These further numbers aren't settled. States at a charge of +1 and −1 aren't counted, since a rearrangement reached the far half of the cell. If they are counted, then by r²SCAN+rVV10's own states, at +3, +2, +1 and −1, (+1/−1) lies 0.62 eV below the conduction-band bottom. The formation energy in mid-gap is then 1.59 eV, under the conditions of growth that favour the defect most.", "The chemical potentials rest on energies at 0 K in r²SCAN+rVV10, by our DFT code, of the elements, the host and any competing phases, each relaxed within its symmetry and searched for lower magnetic states in small cells. Those phases were picked from lists of known and predicted crystals by earlier calculations and learned potentials' estimates, so one may have been missed. Unmeasured cells that seem to be only the host with a little of the guest weren't counted.", "The potentials depend on a compound that is made of molecules, and is counted as a solid at 0 K. If it's a gas in a real growth, the defect's cost could differ by an eV or more.", "At a charge of +1 it has in effect taken one Se's site in the first supercell, so the atom without a site is the host's."], "on HSE06": ["The defect's levels aren't settled, since at a charge of +1 and −1 a rearrangement reached the far half of the cell. Started from the same rearrangement, the perfect supercell gains nothing that matters in PBEsol, so the rearrangement is the defect's own, and reaches too far for this cell. The study goes on without counting those runs of the defect, so none of the numbers below is settled. That leaves no calculated state at a charge of −1, though one there may be stable. It may lie far lower, so any formation energy below may be far too high, and any charge beyond those that were calculated is a guess.", "Our DFT code then relaxed the perfect cell and six of the defect's structures in HSE06, on the same lattice but without dispersion forces. The perfect cell's atoms moved by up to 0.01 Å, which gained 0.01 eV, and the defect's structures were given the same moves beforehand. The valence-band top and the gap of 1.37 eV are HSE06's by our DFT code for the crystal's own cell, whose atoms were relaxed likewise, but on a k-mesh and with its symmetry kept. That widened the gap by 0.01 eV.", "At each structure's end our DFT code searched for a lower electronic state, with the net spin free. The atoms were held in that search, so it can miss a state that is lower only once they have moved. For the states that count it found none more than 0.03 eV lower.", "As the Fermi level rises through the gap, the defect's charge goes from +3 to +1, then 0. (+3/+1) lies 0.18 eV above the valence-band top and 1.19 eV below the conduction-band bottom. It takes more than one electron at once (negative U), and there the charge +2 lies 0.11 eV higher. (+1/0) lies 1.21 eV above the valence-band top and 0.16 eV below the conduction-band bottom.", "Counting from the valence-band top, the study from r²SCAN+rVV10's energies, in HSE06's gap of 1.36 eV on r²SCAN's structure, has (+3/+1) at 0.13 eV; (+1/0) shallow, about 0.01 eV from the conduction-band bottom by a hydrogen-like model.", "The defect's own relaxation in HSE06 gained 0.04 eV at +3, 0.03 eV at +2, 0.04 eV at +1 and 0.38 eV at 0.", "At a charge of +3, +1 and −1 at least one starting structure didn't settle, or moved atoms too far out for this cell, and is left out. That near the valence-band top, and at so high a charge, (+3/+1) may not lie in the gap at all, given the error of the correction for the cell's size. The search stops at a charge of +3, though the defect may have more electrons to lose. So a level may be missing where the Fermi level is low.", "These further numbers aren't settled. States at a charge of +1 and −1 aren't counted, since a rearrangement reached the far half of the cell before the hybrid's own relaxation. If they are counted, then by HSE06's own states, at +3, +2, +1, 0 and −1, (+1/−1) lies 0.54 eV below the conduction-band bottom.", "At a charge of +1 and 0 it has in effect taken one Se's site in the first supercell, so the atom without a site is the host's."], "on DD-RSH-CAM": ["The defect's levels aren't settled, since at a charge of +1 and −1 a rearrangement reached the far half of the cell. Started from the same rearrangement, the perfect supercell gains nothing that matters in PBEsol, so the rearrangement is the defect's own, and reaches too far for this cell. The study goes on without counting those runs of the defect, so none of the numbers below is settled. That leaves no calculated state at a charge of −1, though one there may be stable. It may lie far lower, so any formation energy below may be far too high, and any charge beyond those that were calculated is a guess.", "Our DFT code then relaxed the perfect cell and six of the defect's structures in DD-RSH-CAM, on the same lattice but without dispersion forces. The perfect cell's atoms moved by up to 0.01 Å, which gained 0.01 eV, and the defect's structures were given the same moves beforehand. The valence-band top and the gap of 1.31 eV are DD-RSH-CAM's by our DFT code for the crystal's own cell, whose atoms were relaxed likewise, but on a k-mesh and with its symmetry kept. That hardly changed the gap. DD-RSH-CAM's share of exact exchange falls from 100% at short range to 8% at long range, which is the inverse of the crystal's electronic permittivity, and is half way between at 0.4 Å.", "At each structure's end our DFT code searched for a lower electronic state, with the net spin free. The atoms were held in that search, so it can miss a state that is lower only once they have moved. For the states that count it found none more than 0.03 eV lower.", "As the Fermi level rises through the gap, the defect's charge goes from +3 to +1, then 0. (+3/+1) lies 0.16 eV above the valence-band top and 1.14 eV below the conduction-band bottom. It takes more than one electron at once (negative U), and there the charge +2 lies 0.10 eV higher. (+1/0) lies 1.17 eV above the valence-band top and 0.13 eV below the conduction-band bottom.", "Counting from the valence-band top, the study from r²SCAN+rVV10's energies, in HSE06's gap of 1.4 eV, has (+3/+1) at 0.13 eV; (+1/0) shallow, about 0.01 eV from the conduction-band bottom by a hydrogen-like model. That puts (+3/+1) 1.23 eV below HSE06's conduction-band bottom.", "At a charge of 0, with one unpaired electron and 53% of the atoms' spin on one Ge and three Se, it has 2 Ge at 2.40 to 2.55 Å, and one Se atom has moved 2.6 Å away from it.", "The defect's own relaxation in DD-RSH-CAM gained 0.03 eV at +3, 0.03 eV at +2, 0.03 eV at +1 and 0.32 eV at 0.", "At a charge of +3, +1 and −1 at least one starting structure didn't settle, or moved atoms too far out for this cell, and is left out. That near the valence-band top, and at so high a charge, (+3/+1) may not lie in the gap at all, given the error of the correction for the cell's size. The search stops at a charge of +3, though the defect may have more electrons to lose. So a level may be missing where the Fermi level is low.", "These further numbers aren't settled. States at a charge of +1 and −1 aren't counted, since a rearrangement reached the far half of the cell before the hybrid's own relaxation. If they are counted, then by DD-RSH-CAM's own states, at +3, +2, +1, 0 and −1, (+1/−1) lies 0.50 eV below the conduction-band bottom.", "At a charge of +1 and 0 it has in effect taken one Se's site in the first supercell, so the atom without a site is the host's."]}, "run_times": ["HSE06 single point, with a search for lower states, in our DFT code (48 atoms): 319 s on 8 vCPUs (Intel Xeon).", "HSE06 relaxation, with a search for lower states, in our DFT code, 8 runs (48 to 49 atoms): 201 to 3,342 s each on 8 vCPUs (AMD EPYC, Intel Xeon).", "HSE06 band edges of the host in our DFT code, 2 runs (8 atoms): 18 to 19 s each on 16 vCPUs (AMD EPYC).", "HSE06 relaxation of the host's own cell in our DFT code (8 atoms): 38 s on 8 vCPUs (Intel Xeon).", "DD-RSH-CAM single point, with a search for lower states, in our DFT code (48 atoms): 641 s on 8 vCPUs (Intel Xeon).", "DD-RSH-CAM relaxation, with a search for lower states, in our DFT code, 8 runs (48 to 49 atoms): 421 to 2,101 s each on 8 vCPUs (AMD EPYC, Intel Xeon).", "DD-RSH-CAM band edges of the host in our DFT code, 2 runs (8 atoms): 24 to 34 s each on 16 vCPUs (AMD EPYC).", "DD-RSH-CAM relaxation of the host's own cell in our DFT code (8 atoms): 96 s on 8 vCPUs (Intel Xeon)."]}